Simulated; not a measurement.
{"formula": "Ti4PSe5", "space_group": "C2/m", "property": "relaxed structure and formation energy", "method": {"name": "r²SCAN", "program": "dft", "known_error": "On compounds other than oxides and halides in our tests, it missed measured formation enthalpies by 0.06 eV per atom and volumes by 1.6% on average. Its competing phases and elements may have used any of our builds. Put on one zero, their energies agreed within 0.13 meV per atom in nine of ten, but about one magnetic run in fifty ended in another state."}, "notes": ["A learned potential took the relaxation's first steps, and DFT finished it. No distortion of lower symmetry was looked for, except any that an order of spins or orbitals brings, so the crystal may be unstable against one.", "The hull is built from a list of measured and predicted phases of these elements, in the same method. Most of those were relaxed by a learned potential and then loosely by DFT, which in a few left the potential's cell as it was.", "In our tests the cohesive energies of 22 transition metals missed by 0.4 eV per atom on average, and a compound carries its elements' errors in proportion.", "The states at the Fermi level are averaged over about 0.1 eV.", "A label such as Ti1 counts that element's sites, in the structure's order.", "Our list of phases has no other structure of this formula, so none was compared."], "structure": {"cell": {"a": 15.742, "b": 3.549, "c": 7.282, "beta": 101.92}, "sites": [["Ti", "4i", 0.1568, 0, 0.0761], ["Ti", "4i", 0.5006, 0, 0.2318], ["P", "2a", 0, 0, 0], ["Se", "2c", 0, 0, 0.5], ["Se", "4i", 0.3301, 0, 0.1739], ["Se", "4i", 0.3357, 0, 0.6725]], "relaxed_in": "r²SCAN", "before_relaxation": {"source": "a calculated one from the Alexandria database", "space_group": "C2/m", "cell": {"a": 15.748, "b": 3.54, "c": 7.309, "beta": 101.54}, "sites": [["Ti", "4i", 0.1567, 0, 0.0735], ["Ti", "4i", 0.5, 0, 0.2302], ["P", "2a", 0, 0, 0], ["Se", "2c", 0, 0, 0.5], ["Se", "4i", 0.3294, 0, 0.1785], ["Se", "4i", 0.3359, 0, 0.6725]]}}, "values": {"formation_energy_eV_per_atom": -1.287, "energy_above_hull_meV_per_atom": 50, "cohesive_energy_eV_per_atom": 4.76, "band_gap_eV": 0.0, "states_at_fermi_level_per_eV_per_atom": 0.46, "unenhanced_sommerfeld_coefficient_mJ_per_K2_per_mol_of_atoms": 1.08, "density_g_per_cm3": 5.15, "volume_Å3_per_atom": 19.91, "magnetic_order": "none", "dimensions_of_bonding": 3, "is_polar": false, "nearest_neighbours_Å": {"Ti–P": 2.42, "Ti–Se": 2.53}, "neighbours": {"Ti1": "1 P at 2.42 Å and 5 Se (2 at 2.53, 2 at 2.58 and 1 at 2.67 Å) [TiPSe₅ octahedron, angles 85 to 94°]", "Ti2": "2 P at 2.45 Å and 4 Se (1 at 2.53, 1 at 2.63 and 2 at 2.64 Å) [TiP₂Se₄ octahedron, angles 84 to 93°]", "P": "6 Ti (2 at 2.42 and 4 at 2.45 Å)", "Se1": "4 Ti at 2.64 Å", "Se2": "4 Ti (2 at 2.58, 1 at 2.63 and 1 at 2.67 Å)", "Se3": "3 Ti at 2.53 Å"}, "shortest_distances_of_other_pairs_Å": {"Ti–Ti": 3.37}, "lowest_mixture_of_other_formulas": [{"formula": "Ti5Se8", "space_group": "C2/m", "share_of_atoms": 0.569, "formation_energy_eV_per_atom": -1.353, "structure_is_by_analogy": true}, {"formula": "Ti13Se24", "space_group": "P-1", "share_of_atoms": 0.231, "formation_energy_eV_per_atom": -1.317, "structure_is_by_analogy": true}, {"formula": "TiP", "space_group": "P6_3/mmc", "share_of_atoms": 0.2, "formation_energy_eV_per_atom": -1.314, "structure_is_from": "the Materials Project"}], "energy_above_that_mixture_meV_per_atom": 50}, "notes_on_the_results": {"notes": ["Through its 1 P and 5 Se, Ti1 shares edges with 8 Ti, and corners with 2 Ti (Ti–P/Se–Ti 174 to 180°). Through its 2 P and 4 Se, Ti2 shares edges with 8 Ti, and corners with 5 Ti (Ti–P/Se–Ti 174 to 180°).", "The formation energy is relative to ω-Ti (lower in r²SCAN than its usual form), black P (measured enthalpies usually start from red P or else from white P, which lies higher) and trigonal Se.", "No lower state came from starting with parallel or opposed spins."]}, "run_times": {"relaxation_and_ground_state": ["The learned potential PET-MAD, first guess at the structure, which DFT may not use (10 atoms): 11 s on 4 vCPUs (AMD EPYC).", "r²SCAN single point, 2 runs (10 atoms): 11 s (160 k-points, light settings) and 21 s (60 k-points, spin-polarised) on 4 vCPUs (AMD EPYC).", "r²SCAN single point, 9 runs: from 8 s (10 atoms, 160 k-points, spin-polarised, light settings) to 18 s (20 atoms, 80 k-points, spin-polarised, light settings) on 16 vCPUs (AMD EPYC), summing to 1.8 min.", "r²SCAN relaxation (10 atoms, 192 k-points, 7 steps): 15 s on 16 vCPUs (AMD EPYC).", "r²SCAN single point with band energies (10 atoms, 240 k-points, bands at 341 k-points): 14 s on 16 vCPUs (AMD EPYC).", "Together these used 40 vCPU-minutes."]}}